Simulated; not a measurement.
{"formula": "CdTcO4Br", "space_group": "C2/m", "property": "spin–orbit splittings at the band edges", "method": {"name": "r²SCAN with spin–orbit coupling", "program": "dft", "known_error": "In our tests on 11 semiconductors with no atom heavier than tellurium, r²SCAN's split-off energies were typically 5% under the measured ones (in Carrier and Wei, arXiv:cond-mat/0403409), while its gaps are usually too narrow, and its spin splittings have had only one test against measurement (Sakano et al., arXiv:1205.3005)."}, "notes": ["The bands, and so the gap, were made self-consistent with spin–orbit coupling, with no atom moved.", "The crystal has an inversion, which with time reversal keeps every level twofold, so no band's spins are split.", "Coordinates of k are in the reciprocal axes of the conventional cell.", "The remaining notes are on the crystal's structure and ground state.", "The gap of an oxide of Zn, Cd, In or tetravalent Sn in r²SCAN is often half the real one."], "structure": {"cell": {"a": 9.363, "b": 7.327, "c": 9.958, "beta": 119.72}, "sites": [["Cd", "4i", 0.1631, 0, 0.2027], ["Tc", "4i", 0.3592, 0, 0.6543], ["O", "4i", 0.2162, 0, 0.4609], ["O", "4i", 0.4473, 0, 0.3243], ["O", "8j", 0.1682, 0.3106, 0.2608], ["Br", "4i", 0.1624, 0, 0.9354]], "relaxed_in": "r²SCAN", "starting_structure": "a calculated one from the Alexandria database"}, "values": {"r²SCAN_gap_without_the_coupling_eV": 2.1, "r²SCAN_gap_with_the_coupling_eV": 2.08, "valence_top_at": "zone-boundary point k = (1, 0, −0.5)", "conduction_bottom_at": "near k = (0.73, 0.01, −0.17)", "valence_spin_splitting_meV": 0, "valence_spin_splitting_coefficient_α_eV_Å": 0, "conduction_spin_splitting_meV": 0, "conduction_spin_splitting_coefficient_α_eV_Å": 0}, "ground_state": {"method": "r²SCAN", "program": "dft", "energy_above_hull_meV_per_atom": 8, "magnetic_order": "none"}, "notes_on_the_results": {"notes": ["Without the coupling, neither edge is a threefold level that lies clear of the other bands, so no split-off energy is given."]}, "run_times": {"this_property": ["r²SCAN+SOC single point with band energies (14 atoms, 45 k-points, with a search for the band edges over many further k-points): 34 s on 16 vCPUs (Intel Xeon)."]}}